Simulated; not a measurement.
{"material": "amorphous Si₀.₇Ge₀.₃O₂ on Si", "family": "amorphous insulators on silicon, germanium and other cubic channels", "design": {"channel": "Si", "host": "Si", "guest": "Ge", "share": 0.3, "nitrogen": 0}, "what": "one cell of amorphous Si₀.₇Ge₀.₃O₂", "formula": "Ge12O80Si28", "method": "Quenched from the melt with the learned potential PET-MAD, which also gave the vibrations, and relaxed with its cell in r²SCAN (our DFT code). The gap with vibrations is from one snapshot, so its difference from the gap at rest is noisy. A gap is at Γ. It passes over one filled level for every 20 anions, and up to as many empty ones that are spread over fewer than ten atoms. The optical permittivity is from r²SCAN in VASP.", "check_against_measurements": {"summary": "This method failed its check, against internal photoemission from one group on 12 channels and photoemission from seven groups on silicon. Between channels, a change in the insulator's conduction edge over the channel's valence edge was 0.68 eV off (root mean square), where 0.5 was allowed and predicting no change gives 0.70. A change of insulator was 0.69 eV off for electrons, against 0.64, and 0.87 for holes, against 0.92. Without silica, both were about twice as far off as predicting no change. Against internal photoemission, the conduction edges of insulators other than silica lay 0.5 eV too low on silicon, on average, and 0.5 eV too high on germanium. Barriers for holes were 0.7 eV too high on average, and Al₂O₃'s and HfO₂'s on silicon 0.9 to 2.3 eV too high. Nine of the alloy channels weren't compared, SiGe among them. The channel's gap, which the barrier for electrons subtracts, is unchecked, as are the density, the permittivity and the bonds.", "properties": {}}, "caveats": ["By our own rule, a cell is partly crystallised if its cations' strongest Bragg peak is over half a perfect crystal's. Glassy ones have 0.15 to 0.4 of it, and some lie between.", "The hybrid's gaps of these glasses can miss those of real films by about 2 eV either way. Silica's is 9.9 eV against a measured 8.9 (Afanas'ev and Stesmans, 2000)."], "quench_ps": 13.8, "partly_crystallised": false, "density_g_cm3": 2.494, "optical_permittivity_zz": 2.181, "gap_ev": {"r2scan": 4.287, "hse06": 4.176, "dielectric_dependent_pbe0": 7.03, "dielectric_dependent_pbe0_with_vibrations": 7.238}, "cations": {"Ge": {"anions_around": 4.0, "median_bond_angstrom": 1.747}, "Si": {"anions_around": 4.036, "median_bond_angstrom": 1.623}}, "largest_force_left_ev_angstrom": 0.047, "structure_from_learned_potential": {"lattice_angstrom": [[12.507, 0.0, 0.0], [0.0, 12.507, 0.0], [0.0, 0.0, 12.507]], "sites_fractional": [["O", 0.6785, 0.2252, 0.7484], ["Ge", 0.3208, 0.9929, 0.5169], ["O", 0.379, 0.5901, 0.1112], ["O", 0.7883, 0.4278, 0.9704], ["Si", 0.5868, 0.1128, 0.146], ["O", 0.9602, 0.7252, 0.2189], ["Ge", 0.0292, 0.2318, 0.818], ["O", 0.9536, 0.058, 0.2077], ["O", 0.337, 0.2434, 0.5439], ["Ge", 0.0185, 0.5984, 0.7908], ["O", 0.2183, 0.097, 0.8403], ["O", 0.9459, 0.7147, 0.8152], ["O", 0.8028, 0.2793, 0.3443], ["O", 0.0367, 0.5635, 0.65], ["O", 0.5211, 0.4515, 0.1872], ["O", 0.9569, 0.313, 0.5071], ["O", 0.4123, 0.4087, 0.009], ["O", 0.1426, 0.2851, 0.8785], ["Si", 0.907, 0.9808, 0.5085], ["Si", 0.0178, 0.2088, 0.5545], ["O", 0.1371, 0.9589, 0.6948], ["O", 0.8441, 0.9653, 0.3966], ["O", 0.9141, 0.2965, 0.8608], ["O", 0.9465, 0.4944, 0.8408], ["O", 0.267, 0.2752, 0.3486], ["Si", 0.7092, 0.9203, 0.6455], ["Si", 0.6785, 0.6732, 0.0468], ["O", 0.3207, 0.4036, 0.1958], ["Ge", 0.2472, 0.6254, 0.1223], ["Ge", 0.0973, 0.6471, 0.5583], ["O", 0.6746, 0.6463, 0.4755], ["Si", 0.3972, 0.8189, 0.7908], ["O", 0.428, 0.4181, 0.3771], ["Ge", 0.5683, 0.6936, 0.3923], ["Si", 0.922, 0.7198, 0.0905], ["O", 0.6603, 0.9115, 0.9625], ["O", 0.9329, 0.9193, 0.8191], ["Si", 0.5443, 0.4643, 0.316], ["O", 0.8574, 0.1068, 0.7199], ["Si", 0.7457, 0.5543, 0.4157], ["O", 0.047, 0.2272, 0.6791], ["O", 0.0066, 0.1026, 0.8642], ["O", 0.4707, 0.7453, 0.4783], ["Si", 0.9058, 0.4065, 0.9281], ["O", 0.7013, 0.8637, 0.7636], ["Si", 0.411, 0.4633, 0.1233], ["O", 0.6525, 0.5479, 0.0581], ["Si", 0.2411, 0.0085, 0.7543], ["O", 0.495, 0.5919, 0.3364], ["Si", 0.5636, 0.1818, 0.7887], ["Si", 0.8985, 0.0445, 0.8275], ["O", 0.674, 0.5209, 0.3159], ["O", 0.4266, 0.8023, 0.6668], ["O", 0.0218, 0.9193, 0.51], ["O", 0.2895, 0.0821, 0.4189], ["Si", 0.2528, 0.2038, 0.4518], ["Si", 0.3166, 0.3917, 0.3228], ["O", 0.4852, 0.1796, 0.1016], ["O", 0.4865, 0.1634, 0.6822], ["O", 0.6047, 0.3352, 0.0114], ["O", 0.1321, 0.1964, 0.4945], ["O", 0.8303, 0.9189, 0.5953], ["Si", 0.6366, 0.8237, 0.871], ["O", 0.8548, 0.6153, 0.3746], ["O", 0.5588, 0.9883, 0.1854], ["O", 0.3132, 0.7323, 0.8372], ["O", 0.782, 0.4554, 0.4935], ["O", 0.3307, 0.93, 0.7983], ["O", 0.6081, 0.8115, 0.326], ["O", 0.3061, 0.2579, 0.7526], ["Si", 0.365, 0.1956, 0.6592], ["Si", 0.1992, 0.7214, 0.8981], ["Si", 0.6795, 0.0375, 0.9417], ["O", 0.3019, 0.07, 0.6464], ["O", 0.3312, 0.2235, 0.9694], ["O", 0.0909, 0.7669, 0.6261], ["O", 0.2171, 0.7211, 0.0269], ["O", 0.1693, 0.5122, 0.1005], ["O", 0.498, 0.2626, 0.8586], ["O", 0.2301, 0.889, 0.5228], ["Ge", 0.2019, 0.6041, 0.3695], ["Si", 0.748, 0.1547, 0.6659], ["O", 0.1167, 0.8206, 0.877], ["Si", 0.4946, 0.8372, 0.5625], ["Si", 0.9597, 0.626, 0.3049], ["O", 0.6738, 0.7098, 0.9201], ["O", 0.9446, 0.1033, 0.5288], ["O", 0.2267, 0.6375, 0.505], ["O", 0.9486, 0.8174, 0.0085], ["O", 0.6556, 0.174, 0.2379], ["O", 0.7338, 0.3686, 0.1676], ["O", 0.7626, 0.2287, 0.5622], ["O", 0.9857, 0.3986, 0.0328], ["O", 0.8013, 0.0547, 0.9079], ["O", 0.6037, 0.7574, 0.1148], ["O", 0.9874, 0.6204, 0.0387], ["O", 0.9937, 0.5185, 0.2408], ["Si", 0.9854, 0.8202, 0.882], ["Ge", 0.0316, 0.5055, 0.1049], ["Ge", 0.4694, 0.2789, 0.996], ["Si", 0.1175, 0.8875, 0.588], ["O", 0.7982, 0.6924, 0.0931], ["O", 0.2222, 0.678, 0.2542], ["O", 0.0569, 0.6382, 0.4039], ["O", 0.6717, 0.1022, 0.0498], ["O", 0.6784, 0.0464, 0.6409], ["O", 0.1453, 0.6128, 0.8487], ["O", 0.2176, 0.4695, 0.3648], ["Ge", 0.8206, 0.3214, 0.4748], ["Ge", 0.6305, 0.8671, 0.2], ["O", 0.6211, 0.8556, 0.5771], ["O", 0.6029, 0.3453, 0.3422], ["Ge", 0.857, 0.988, 0.259], ["Si", 0.6961, 0.2949, 0.2689], ["Si", 0.2561, 0.2211, 0.8692], ["Si", 0.6879, 0.4194, 0.0555], ["O", 0.508, 0.8199, 0.8538], ["O", 0.4503, 0.9532, 0.5193], ["O", 0.5896, 0.0716, 0.8537], ["O", 0.7679, 0.9045, 0.1942]]}, "structure_after_r2scan": {"lattice_angstrom": [[12.649, -0.226, -0.276], [-0.226, 12.6, 0.322], [-0.276, 0.322, 12.29]], "sites_fractional": [["O", 0.6795, 0.2296, 0.7513], ["Ge", 0.3131, 0.9923, 0.5059], ["O", 0.3721, 0.5864, 0.0896], ["O", 0.788, 0.4152, 0.9641], ["Si", 0.5945, 0.1072, 0.1478], ["O", 0.9776, 0.7222, 0.2143], ["Ge", 0.0321, 0.232, 0.8248], ["O", 0.9468, 0.0628, 0.1993], ["O", 0.3352, 0.2447, 0.5375], ["Ge", 0.0103, 0.606, 0.7858], ["O", 0.2154, 0.0885, 0.8344], ["O", 0.9457, 0.7242, 0.8017], ["O", 0.8067, 0.2789, 0.3502], ["O", 0.0333, 0.5653, 0.6491], ["O", 0.5188, 0.4618, 0.1831], ["O", 0.9663, 0.3145, 0.5086], ["O", 0.4077, 0.3991, 0.0067], ["O", 0.1533, 0.2772, 0.8792], ["Si", 0.896, 0.9866, 0.5121], ["Si", 0.0203, 0.207, 0.559], ["O", 0.1379, 0.9551, 0.6863], ["O", 0.8314, 0.9814, 0.3964], ["O", 0.9245, 0.3056, 0.8532], ["O", 0.9293, 0.5068, 0.8369], ["O", 0.2507, 0.2831, 0.3436], ["Si", 0.7003, 0.9307, 0.6491], ["Si", 0.6856, 0.6725, 0.0525], ["O", 0.3178, 0.4102, 0.1925], ["Ge", 0.2503, 0.6261, 0.1258], ["Ge", 0.1007, 0.6454, 0.5549], ["O", 0.6863, 0.6422, 0.4779], ["Si", 0.3905, 0.8186, 0.7887], ["O", 0.4358, 0.4013, 0.3727], ["Ge", 0.5708, 0.6855, 0.4027], ["Si", 0.9284, 0.7205, 0.0866], ["O", 0.6476, 0.9095, 0.9726], ["O", 0.9383, 0.9287, 0.8138], ["Si", 0.5486, 0.4593, 0.3147], ["O", 0.8548, 0.1155, 0.731], ["Si", 0.7531, 0.5571, 0.4146], ["O", 0.0516, 0.2197, 0.6861], ["O", 0.0013, 0.1082, 0.8862], ["O", 0.4779, 0.7309, 0.4903], ["Si", 0.9049, 0.4078, 0.9231], ["O", 0.6953, 0.8747, 0.7718], ["Si", 0.4082, 0.4627, 0.115], ["O", 0.6702, 0.5455, 0.0567], ["Si", 0.2413, 0.004, 0.7503], ["O", 0.4998, 0.5804, 0.3488], ["Si", 0.5655, 0.1846, 0.7904], ["Si", 0.8981, 0.0458, 0.8381], ["O", 0.6762, 0.5207, 0.3164], ["O", 0.4107, 0.8107, 0.661], ["O", 0.0037, 0.9199, 0.5115], ["O", 0.282, 0.0901, 0.4108], ["Si", 0.2447, 0.2052, 0.4477], ["Si", 0.3186, 0.3928, 0.3221], ["O", 0.4939, 0.1724, 0.101], ["O", 0.4867, 0.1652, 0.6814], ["O", 0.6005, 0.3408, 0.016], ["O", 0.1303, 0.19, 0.4996], ["O", 0.8174, 0.9267, 0.5994], ["Si", 0.6299, 0.8269, 0.8762], ["O", 0.8595, 0.623, 0.371], ["O", 0.5658, 0.9808, 0.1852], ["O", 0.306, 0.7309, 0.8356], ["O", 0.7972, 0.4583, 0.4931], ["O", 0.3308, 0.9288, 0.8021], ["O", 0.6011, 0.8066, 0.3309], ["O", 0.3076, 0.2486, 0.7464], ["Si", 0.3659, 0.1922, 0.6549], ["Si", 0.195, 0.7233, 0.8972], ["Si", 0.6803, 0.0335, 0.9483], ["O", 0.3059, 0.0644, 0.6405], ["O", 0.3396, 0.2089, 0.9651], ["O", 0.091, 0.7641, 0.6163], ["O", 0.2134, 0.7236, 0.0286], ["O", 0.1591, 0.5199, 0.126], ["O", 0.504, 0.2627, 0.8578], ["O", 0.2126, 0.8962, 0.5063], ["Ge", 0.2155, 0.6058, 0.3757], ["Si", 0.7472, 0.1624, 0.6722], ["O", 0.1186, 0.8237, 0.869], ["Si", 0.4853, 0.8356, 0.5579], ["Si", 0.9633, 0.6224, 0.3034], ["O", 0.6724, 0.7144, 0.9243], ["O", 0.9402, 0.1055, 0.5365], ["O", 0.2315, 0.6393, 0.5134], ["O", 0.9566, 0.8175, 0.0005], ["O", 0.6627, 0.1689, 0.2424], ["O", 0.7408, 0.3671, 0.1687], ["O", 0.7671, 0.2405, 0.5689], ["O", 0.9876, 0.4022, 0.0305], ["O", 0.8015, 0.0372, 0.9165], ["O", 0.6106, 0.7448, 0.1236], ["O", 0.9783, 0.619, 0.0342], ["O", 0.977, 0.513, 0.2424], ["Si", 0.9891, 0.8245, 0.8726], ["Ge", 0.0238, 0.5071, 0.1091], ["Ge", 0.4708, 0.2757, 0.9951], ["Si", 0.1087, 0.888, 0.5796], ["O", 0.8046, 0.7013, 0.0983], ["O", 0.2463, 0.6802, 0.2586], ["O", 0.0659, 0.6293, 0.4006], ["O", 0.6795, 0.1009, 0.0537], ["O", 0.6758, 0.0563, 0.6422], ["O", 0.1345, 0.6159, 0.8538], ["O", 0.2366, 0.4744, 0.3742], ["Ge", 0.831, 0.3269, 0.4775], ["Ge", 0.6326, 0.859, 0.2021], ["O", 0.6077, 0.8679, 0.5821], ["O", 0.6078, 0.3406, 0.3358], ["Ge", 0.851, 0.995, 0.2566], ["Si", 0.7002, 0.2914, 0.2707], ["Si", 0.2589, 0.21, 0.8649], ["Si", 0.6943, 0.4178, 0.0524], ["O", 0.5036, 0.8149, 0.8509], ["O", 0.4344, 0.9415, 0.4938], ["O", 0.5916, 0.0725, 0.8564], ["O", 0.768, 0.899, 0.1985]]}, "run_times": ["r²SCAN and HSE06 on the channel's crystal in our DFT code (8 atoms): 26 s on 16 vCPUs (Intel Xeon).", "melt, quench and vibrations of the glass with PET-MAD, 6 runs (120 atoms): 1,180 to 2,224 s each on 4 vCPUs (AMD EPYC, Intel Xeon).", "r²SCAN relaxation of the glass in our DFT code, 6 runs (120 atoms): 95 to 246 s each on 16 vCPUs (AMD EPYC, Intel Xeon).", "levels of the glass in our DFT code, once with HSE06 and twice with dielectric-dependent PBE0, 6 runs (120 atoms): 286 to 622 s each on 16 vCPUs (AMD EPYC).", "melt and quench of the insulator on the channel with PET-MAD, 10 runs (233 atoms): 927 to 1,444 s each on 16 vCPUs (AMD EPYC).", "r²SCAN relaxation of the stack in our DFT code, 10 runs (233 atoms): 106 to 284 s each on 16 vCPUs (AMD EPYC, Intel Xeon)."]}